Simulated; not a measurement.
{"formula": "Sr4SBr6", "space_group": "P4_2/nmc", "property": "refractive index and optical absorption", "method": {"name": "r²SCAN+rVV10 by independent particles, moved to HSE06's gap, without excitons, local fields, phonons or spin–orbit coupling", "program": "dft", "known_error": "In our tests on 54 crystals with direct gaps over 1.2 eV, it missed the refractive index measured below the gap by 3% on average, while Abbe numbers were about a quarter too high, and absorption near the edge was often only half the measured."}, "notes": ["The remaining notes are on the crystal's structure and ground state.", "The gap of a halide in r²SCAN+rVV10 is typically 25 to 35% too narrow, by our tests."], "structure": {"origin_choice": 2, "cell": {"a": 10.076, "c": 7.298}, "sites": [["Sr", "8g", 0.25, 0.0023, 0.0694], ["S", "2a", 0.75, 0.25, 0.75], ["Br", "4d", 0.25, 0.25, 0.3302], ["Br", "8f", 0.5414, 0.4586, 0.25]], "relaxed_in": "r²SCAN+rVV10", "starting_structure": "a calculated one from the Alexandria database"}, "values": {"refractive_index_at_long_wavelengths": 1.81, "electronic_permittivity": 3.27, "refractive_index_at_589_nm": 1.84, "refractive_index_at_589_nm_by_polarisation": {"across c": 1.85, "along c": 1.84}, "birefringence_at_long_wavelengths": 0.007, "birefringence_at_589_nm": 0.008, "abbe_number": 31, "onset_of_direct_absorption_at_1_per_μm_eV": 5.03, "onset_above_band_gap_eV": 0.09, "onset_of_direct_absorption_at_10_per_μm_eV": 5.74, "direct_absorption_at_589_nm_per_μm": 0, "efficiency_of_an_ideal_solar_cell_0.5_μm_thick_by_direct_absorption_percent": 0.0}, "ground_state": {"method": "r²SCAN+rVV10", "program": "dft", "energy_above_hull_meV_per_atom": 45, "magnetic_order": "none"}, "notes_on_the_results": {"notes": ["Every transition is moved up by 0.58 eV, which makes the least direct gap 4.96 eV, as in HSE06. The band gap in HSE06 is 4.94 eV, and without phonons nothing is absorbed between the two.", "The transition across r²SCAN+rVV10's least direct gap, at Γ, is allowed: its Kane energy 2|p|²/m is 2.58 eV, as a mean over polarisations (3.9 across c and 0.00 along c). That is summed over the 3 transitions within about 0.03 eV of the lowest. Another strong transition lies only 0.06 eV higher, and isn't counted.", "The polarisations' onsets lie close together: their spread, from where one reaches 1 per μm to where all do, is 0.02 eV.", "Up to 12 eV, the mean ε₂, smoothed by 0.1 eV, has peaks of 2.9 at 6.3 eV and 6.6 at 8.1 eV.", "The onsets share the error of HSE06's gap. In our tests on crystals other than halides to which it gave 4 to 6 eV, HSE06 missed 14 measured band gaps by 0.4 eV on average, nearly always too narrow, and 28 edges of absorption by as much, either way."]}, "run_times": {"this_property": ["HSE06 single point with band energies (22 atoms, 8 k-points, bands at 2 k-points): 30 s on 32 vCPUs (Intel Xeon).", "r²SCAN+rVV10 single point with independent-particle optics (22 atoms, 24 k-points, 12-point k-mesh for the optics, 255 bands, k·p interpolation between the k-points): 2.6 min on 4 vCPUs (Intel Xeon).", "r²SCAN+rVV10 single point with independent-particle optics (22 atoms, 24 k-points, 1 k-point for the optics, 100 empty bands): 76 s on 4 vCPUs (Intel Xeon).", "Together these used 32 vCPU-minutes."]}}